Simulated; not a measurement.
{"material": "amorphous Sb₃₆Te₃₈Se₂₆", "nominal_atomic_percent": {"Sb": 36.0, "Se": 26.0, "Te": 38.0}, "how_its_cells_were_made": "A learned potential (a NEP) cooled 6 melts of about 100 atoms (starting temperature 1200 K) at 0.7 to 2.1 K/ps, under 0.3 GPa, and another, PET-MAD, annealed them. VASP, in r²SCAN+rVV10 without spin, then relaxed each glass's atoms and volume at 0 K. The melts were cooled under a load, which was chosen to bring six trial glasses near their measured densities. So fast a quench leaves more disorder than a real glass has, and the composition may really crystallise or unmix.", "cell": "Number 1 of 6. One cell's values scatter about the glass's.", "atoms_in_the_cell": {"Sb": 36, "Se": 26, "Te": 38}, "structure": {"method": "A learned potential's quench, last relaxed in r²SCAN+rVV10 by our DFT code.", "cubic_cell_side_angstrom": 14.896, "positions_angstrom": {"Sb": [[1.8, 9.6, 1.83], [7.84, 11.06, 8.62], [8.96, 9.96, 2.47], [1.21, 13.63, 1.07], [11.76, 6.7, 11.89], [1.73, 10.43, 8.15], [9.57, 9.74, 12.22], [6.61, 6.13, 12.69], [12.32, 13.51, 11.24], [11.03, 8.95, 6.2], [14.01, 10.94, 4.81], [10.68, 13.6, 14.63], [9.01, 3.64, 9.7], [0.34, 8.39, 12.63], [3.19, 3.85, 6.08], [8.91, 6.47, 4.44], [5.41, 10.1, 0.99], [12.18, 9.77, 0.48], [2.84, 1.96, 14.49], [5.07, 13.75, 9.12], [14.89, 1.38, 9.04], [11.77, 13.03, 7.22], [9.02, 2.53, 5.83], [4.36, 0.48, 2.79], [14.38, 2.37, 1.37], [7.8, 12.72, 4.94], [5.22, 10.05, 12.0], [1.16, 7.45, 5.46], [2.0, 5.73, 1.67], [4.36, 7.03, 7.99], [3.15, 2.01, 11.56], [4.84, 10.16, 5.48], [7.62, 2.53, 13.55], [1.58, 12.79, 11.41], [0.83, 14.82, 4.81], [11.73, 5.11, 1.57]], "Se": [[9.81, 8.58, 0.43], [11.24, 7.69, 3.91], [14.2, 12.01, 10.38], [0.15, 7.7, 2.46], [13.52, 9.07, 6.71], [11.89, 10.83, 13.02], [11.16, 11.47, 5.14], [7.35, 11.78, 1.48], [12.43, 0.58, 9.47], [4.32, 10.2, 8.05], [2.33, 10.32, 10.96], [4.63, 0.12, 0.25], [13.28, 7.26, 14.07], [14.4, 12.75, 6.61], [8.68, 13.23, 7.36], [13.82, 1.53, 5.91], [6.75, 8.96, 13.89], [0.64, 1.23, 11.6], [1.76, 10.28, 5.32], [2.85, 12.93, 2.9], [4.01, 11.26, 14.03], [2.77, 1.47, 7.22], [3.82, 4.54, 8.51], [11.17, 12.05, 1.74], [8.43, 1.53, 8.29], [13.52, 4.06, 3.15]], "Te": [[6.66, 4.16, 5.55], [13.27, 14.47, 13.75], [4.21, 7.2, 11.1], [9.09, 4.93, 13.72], [13.55, 8.19, 10.35], [0.45, 4.49, 6.07], [14.17, 4.35, 9.13], [5.12, 13.02, 5.59], [2.04, 2.14, 3.2], [9.71, 1.22, 12.07], [11.82, 2.8, 14.74], [0.29, 11.14, 14.87], [4.53, 4.22, 0.26], [8.2, 5.46, 7.64], [9.42, 4.19, 2.88], [6.99, 7.84, 2.83], [6.39, 3.59, 11.12], [3.92, 6.9, 4.94], [2.28, 13.56, 8.72], [1.59, 7.51, 8.33], [1.73, 6.0, 11.8], [3.06, 7.77, 0.04], [13.91, 13.9, 2.85], [4.62, 14.53, 11.84], [0.61, 4.33, 14.5], [8.43, 14.05, 10.72], [12.69, 4.04, 11.58], [11.6, 0.33, 5.41], [5.33, 1.37, 7.85], [5.93, 3.03, 2.31], [7.81, 12.06, 12.55], [7.49, 9.41, 6.35], [10.44, 10.29, 9.51], [11.73, 4.37, 7.66], [7.4, 7.79, 10.54], [10.24, 1.03, 1.44], [8.03, 0.52, 4.0], [10.92, 6.81, 8.72]]}}, "density": {"method": "The volume that VASP's r²SCAN+rVV10 gave after the learned potential's quench.", "known_error": "It was about 4% under the measured density in 32 chalcogenide glasses and films.", "g_per_cm3": 5.67}, "thermal_conductivity": {"method": "Calculated by the harmonic theory of Allen and Feldman, in r²SCAN+rVV10 without spin, by our plane-wave PAW DFT code. That relaxed the cell's atoms again at its volume, to 0.003 eV/Å, and found its force constants by perturbation theory, at 300 eV and Γ. They were interpolated to 4×4×4 wavevectors, with the long-ranged forces of the Born charges. A mode's diffusivity sums its couplings to the others by the heat flux, and we gave that sum's delta function a Gaussian's standard deviation of 0.28 meV, which is four spacings of the lower half of the modes. The modes have Bose–Einstein statistics, and the structure is frozen at every temperature. Anharmonicity, the long free paths of sound waves, any electrons' heat and a film's interfaces are left out.", "known_error": "It usually reads low, and it failed its check on changes. For about 35 chalcogenide glasses and films at room temperature, it gave a median of about 0.75 of the measured value, and 0.6 to 1.15 for eight in ten. Most bulk selenides read about 0.7, as did Ge₂Sb₂Te₅, the best-measured film, while one laboratory's films and two Te-rich glasses mostly read high. It followed the changes among bulk Ge–Ga–Se glasses, but among like tellurides it did worse than assuming none. Other temperatures are unchecked, and many such glasses soften or crystallise below 600 K.", "at_300_k_w_per_m_k": 0.159, "along_x_y_and_z_at_300_k_w_per_m_k": [0.169, 0.166, 0.141], "by_temperature_w_per_m_k": {"100 K": 0.147, "150 K": 0.154, "200 K": 0.157, "250 K": 0.158, "300 K": 0.159, "400 K": 0.16, "500 K": 0.16, "600 K": 0.16}}, "dielectric_response": {"method": "Perturbation theory in r²SCAN+rVV10 by our DFT code, on one shifted k-point, with the ions' part from the harmonic modes at Γ. One soft mode can dominate that part in a cell.", "known_error": "These weren't checked against measurements, and defect levels in a quenched cell's gap can inflate them. In 99 chalcogenide cells the electronic constant was a median 6% above that of a method in VASP, and the static one 9%. In this cell, the program warned that the k-points may be too few for this response.", "electronic_dielectric_constant": 15.9, "static_dielectric_constant": 39.3, "mean_born_charges_e": {"Sb": 3.35, "Se": -2.46, "Te": -1.48}}, "notes_on_the_results": {"remarks": ["1 of the 6 melts showed Bragg peaks at first, and ended amorphous only when cooled again, faster."]}, "run_times": ["r²SCAN+rVV10 relaxation, perturbation theory with a field and Allen–Feldman sums in our DFT code (100 atoms): 3,216 s on 16 vCPUs (AMD EPYC)."]}